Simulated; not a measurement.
{"formula": "La2Ni2Pt5In", "space_group": "P4/mbm", "property": "Bader charges", "method": {"name": "r²SCAN, with Bader's analysis of the density", "program": "our DFT code", "known_error": "In our tests on over 100 crystals, our DFT code's and VASP's mean charges of an element differed by 0.01 e in the median, and by about 0.3 e at most, in perchlorates, where our DFT code's match a calculation with all the electrons."}, "notes": ["Sites are numbered by element in the order of the structure's list, and are given only where an element's atoms differ by 0.05 e or more.", "A Bader charge is not an oxidation state: in a salt it's usually smaller, and in an alloy it also counts how the atoms share the space.", "Our own script averages the atoms' charges, and gives any maximum of the density on a bond between two like atoms of a non-metal or metalloid to those atoms.", "Electrons between the atoms, as in an electride, count as an atom's unless the density has a maximum there.", "The values leave out spin–orbit coupling."], "structure": {"cell": {"a": 9.419, "c": 4.024}, "sites": [["La", "4g", 0.1758, 0.6758, 0], ["Ni", "4g", 0.3776, 0.8776, 0], ["Pt", "2c", 0, 0.5, 0.5], ["Pt", "8j", 0.0681, 0.2123, 0.5], ["In", "2a", 0, 0, 0]], "relaxed_in": "r²SCAN", "starting_structure": "a calculated one from the Alexandria database"}, "values": {"mean_charges_e": {"La": 1.58, "Ni": 0.03, "Pt": -0.77, "In": 0.66}, "charges_of_unlike_sites_e": {"Pt1": -0.69, "Pt2": -0.79}, "mean_basin_volumes_Å3": {"La": 18.4, "Ni": 11.3, "Pt": 20.4, "In": 17.0}}, "ground_state": {"method": "r²SCAN", "program": "our DFT code", "energy_above_hull_meV_per_atom": 10, "magnetic_order": "none"}, "run_times": {"this_property": ["Our DFT code, r²SCAN single point with Bader charges (20 atoms, 252 k-points): 15 s on 16 vCPUs (AMD EPYC)."]}}